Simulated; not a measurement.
{"formula": "Sr2Au3In6", "space_group": "P-62m", "property": "Mössbauer parameters", "of": {"nucleus": "197Au"}, "method": {"name": "r²SCAN", "program": "dft", "known_error": "Those of linear gold(I) were 11 to 38% too small, and those of square-planar gold(III) up to 1.9 mm/s off, most of all where the measured one is near zero."}, "notes": ["Spin–orbit coupling is left out, which can move the gradients at and beside Au and In. In our tests it moved some heavy elements' by next to nothing, and Bi's in Bi₂Se₃ by over half.", "Where the asymmetry is near 1, the signs and Vzz's axis say little.", "The line was fitted to shifts from −1.47 to +2.45 mm/s, so one outside that range may be further off."], "structure": {"cell": {"a": 8.511, "c": 4.555}, "sites": [["Sr", "2c", "1/3", "2/3", 0], ["Au", "3g", 0.3777, 0, 0.5], ["In", "3f", 0.2001, 0, 0], ["In", "3g", 0.6959, 0, 0.5]], "relaxed_in": "r²SCAN", "starting_structure": "a calculated one from the Alexandria database"}, "values": {"sites": {"Au": {"isomer_shift_mm_per_s": null, "quadrupole_splitting_mm_per_s": -1.19, "Vzz_1e21_V_per_m2": -10.0, "asymmetry": 0.87, "Vzz_axis": "at right angles to c (towards a neighbouring In)"}}}, "ground_state": {"method": "r²SCAN", "program": "dft", "energy_above_hull_meV_per_atom": 15, "magnetic_order": "none"}, "notes_on_the_results": {"notes": ["The parameters are for atoms at rest. Velocities are for the γ ray of 77.3 keV. The splitting has the sign of eQVzz, for the ground level's tabulated quadrupole moment Q of +547 mb (Stone, IAEA, INDC(NDS)-0833, 2021).", "At Au the isomer shift comes out as +3.87 mm/s.", "At Au, a coarser mesh of k-points changes the quadrupole splitting by 0.09 mm/s.", "By Löwdin's projections in the DFT code, Au's d orbitals hold 9.64 electrons, and dxy + dx²−y² − (dxz + dyz)/2 − dz² is +0.01, with z along the axis of Vzz. These counts move charge from anions to cations, so they compare only between sites with like neighbours, and to about 0.03 electron. A positive imbalance makes Vzz more positive, but uneven p orbitals, which aren't counted, often outweigh it.", "The isomer shift is against a source in Pt, from the density at the nucleus by a straight line that is fitted to the measured shifts of 12 sites. It misses those by nearly a fifth of their range, so the shift isn't given as a value."]}, "run_times": {"this_property": ["r²SCAN single point with electric field gradients (11 atoms, 896 k-points): 44 s on 4 vCPUs (Intel Xeon).", "r²SCAN single point with electric field gradients on a coarser k-mesh as a check (11 atoms, 396 k-points): 68 s on 4 vCPUs (Intel Xeon).", "r²SCAN single point (11 atoms, 396 k-points): 46 s on 4 vCPUs (AMD EPYC).", "Together these used 11 vCPU-minutes."]}}